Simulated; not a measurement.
{"formula": "Ti6AsN4", "space_group": "Cmcm", "property": "electric field gradients and quadrupole couplings", "method": {"name": "r²SCAN", "program": "dft", "known_error": "In our tests on 74 crystals, 83 quadrupole couplings of various elements lay typically 10% from the measured ones, and within 25% four times in five, though small ones can be far off."}, "notes": ["The gradients are for atoms at rest. Vzz is the tensor's principal value of largest size. A coupling is the size of eQVzz/h, for the isotope's tabulated quadrupole moment Q (Stone, IAEA, INDC(NDS)-0833, 2021). A site's number counts its element's sites in the structure's order."], "values": {"sites": {"Ti1": {"Vzz_1e21_V_per_m2": -4.45, "asymmetry": 0.3, "isotope": "49Ti", "quadrupole_coupling_size_MHz": 26.6, "highest_NQR_line_MHz": 5.64}, "Ti2": {"Vzz_1e21_V_per_m2": 4.72, "asymmetry": 0.55, "isotope": "49Ti", "quadrupole_coupling_size_MHz": 28.2, "highest_NQR_line_MHz": 5.86}, "Ti3": {"Vzz_1e21_V_per_m2": 0.76, "asymmetry": 0.29, "isotope": "49Ti", "quadrupole_coupling_size_MHz": 4.56, "highest_NQR_line_MHz": 0.968}, "Ti4": {"Vzz_1e21_V_per_m2": -3.43, "asymmetry": 0.54, "isotope": "49Ti", "quadrupole_coupling_size_MHz": 20.5, "highest_NQR_line_MHz": 4.26}, "As": {"Vzz_1e21_V_per_m2": -4.97, "asymmetry": 0.68, "Vzz_axis": "along a", "isotope": "75As", "quadrupole_coupling_size_MHz": 37.4, "highest_NQR_line_MHz": 20.1}, "N1": {"Vzz_1e21_V_per_m2": 0.61, "asymmetry": 0.79, "isotope": "14N", "quadrupole_coupling_size_MHz": 0.302, "highest_NQR_line_MHz": 0.287}, "N2": {"Vzz_1e21_V_per_m2": -1.41, "asymmetry": 0.2, "isotope": "14N", "quadrupole_coupling_size_MHz": 0.698, "highest_NQR_line_MHz": 0.559}}}, "structure": {"cell": {"a": 3.133, "b": 10.061, "c": 15.702}, "sites": [["Ti", "4a", 0, 0, 0], ["Ti", "4c", 0, 0.1412, 0.25], ["Ti", "8f", 0, 0.2786, 0.5799], ["Ti", "8f", 0, 0.4607, 0.149], ["As", "4c", 0, 0.8348, 0.25], ["N", "8f", 0, 0.0902, 0.1221], ["N", "8f", 0, 0.3613, 0.0386]], "relaxed_in": "r²SCAN", "starting_structure": "a calculated one from the Alexandria database"}, "ground_state": {"method": "r²SCAN", "program": "dft", "energy_above_hull_meV_per_atom": 49, "magnetic_order": "none"}, "notes_on_the_results": {"notes": ["By Löwdin's projections, As's p orbital along the axis of Vzz holds 1.31 electrons, and the two across it 1.33 each on average. These counts move charge from anions to cations, so they compare only between sites with like neighbours, and to about 0.03 electron. In our tests an imbalance of under 0.2 electron followed the gradient poorly.", "At Ti1, Ti2, Ti3, Ti4, N1 and N2, a coarser mesh of k-points may change the gradient by up to a quarter, or by 0.04 × 10²¹ V/m² where it is small."]}, "run_times": {"this_property": ["r²SCAN single point with electric field gradients, 2 runs (22 atoms): 21 s (768 k-points) and 32 s (384 k-points) on 16 vCPUs.", "r²SCAN single point (22 atoms, 384 k-points): 38 s on 16 vCPUs (Intel Xeon).", "Together these used 24 vCPU-minutes."]}}